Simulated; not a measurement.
{"formula": "AlF3", "space_group": "P4/nmm", "property": "point defect", "of": {"defect": "interstitial Cu"}, "method": {"name": "r²SCAN supercell at one k-point, searched from several starting structures in PBEsol, corrected for its size, and set against HSE06's band edges", "program": "VASP 6.6.1, with our DFT code for the band edges and the permittivity, and pydefect 0.10.1 for the correction", "known_error": "Twenty-nine levels of Ti to Cu, nearly all in tetrahedral semiconductors, were 0.2 eV from measured ones on average, but both in gaps of over 3.5 eV were 0.8 too high; formation energies were 0.5 eV off for Schottky and Frenkel pairs, nearly all in halides, and a like calculation of neutral oxygen vacancies was 0.8 eV off."}, "notes": ["Charges from +3 to −1 were calculated, in a supercell of 128 atoms whose images lie 12.5 Å apart. There, at one mean-value k-point, away from Γ, VASP relaxed 15 defect structures with PBEsol, and then, with r²SCAN, the best at each charge that the defect held. A relaxation stops, often at its first step in the second functional, once it is predicted to gain under 4 meV more in the first or 8 meV in the second, and that gain is counted. One that runs out of steps may have up to 50 meV left. The size correction (after Kumagai and Oba) uses a static permittivity of 4.4 to 4.8 by axis.", "Each charge's spin was chosen at a k-point that splits degenerate levels, and in PBEsol unless another came close there, so a higher one may be the true one. Only its likeliest places were calculated, so a lower one may have been missed. Only the nearest neighbours are listed, so longer bonds may be left out.", "The remaining notes are on the crystal's structure and ground state.", "A real form can lie above another if it is made at high pressure or temperature. DFT can also misrank two forms, as r²SCAN puts rutile above anatase, and hcp Co above bcc.", "The gap of a halide in r²SCAN is typically 25 to 35% too narrow, by our tests."], "caution": "Some of these results are doubtful; see the notes after them.", "values": {"stable_charges": null, "transition_levels": null, "formation_energy_with_fermi_level_at_valence_band_top_eV": null, "formation_energy_with_fermi_level_in_mid_gap_eV": null}, "structure": {"origin_choice": 2, "cell": {"a": 10.2, "c": 7.188}, "sites": [["Al", "2c", 0.25, 0.25, 0.0907], ["Al", "2c", 0.25, 0.25, 0.5876], ["Al", "4d", 0, 0, 0], ["Al", "8i", 0.25, 0.5864, 0.6715], ["F", "2c", 0.25, 0.25, 0.3378], ["F", "2c", 0.25, 0.25, 0.8412], ["F", "4f", 0.75, 0.25, 0.2448], ["F", "8h", 0.1267, 0.8733, 0.5], ["F", "8i", 0.25, 0.0764, 0.5887], ["F", "8j", 0.1212, 0.1212, 0.0909], ["F", "16k", 0.0516, 0.6225, 0.1629]], "relaxed_in": "r²SCAN", "starting_structure": "a measured one from the Crystallography Open Database"}, "ground_state": {"method": "r²SCAN", "program": "our DFT code", "energy_above_hull_meV_per_atom": 23, "magnetic_order": "none"}, "notes_on_the_results": {"notes": ["The band edges are HSE06's, by our DFT code, 10.0 eV apart. Aligned by the mean electrostatic potential, HSE06's valence-band top lies 1.17 eV below r²SCAN's, and its conduction-band bottom 0.25 eV above r²SCAN's, whose gap is 8.61 eV with the supercell's settings. Unless it is said below, a deep level stays put while those edges move, so its depth changes by that edge's shift.", "The defect's levels aren't settled, since at a charge of +3 and +2 a run didn't finish or didn't settle.", "The study goes on without counting those runs of the defect, so none of the numbers below is settled. As the Fermi level rises through the gap, the defect's charge goes from +2 to +1, then −1. (+2/+1) lies 2.71 eV above the valence-band top and 7.32 eV below the conduction-band bottom. (+1/−1) lies 8.15 eV above the valence-band top and 1.88 eV below the conduction-band bottom. It takes more than one electron at once, but there the charge 0 lies 0.00 eV higher, so near that a negative U isn't shown.", "At a charge of +1, it has 7 F at 2.10 to 2.51 Å. At a charge of +2, with one unpaired electron and 77% of the atoms' spin on one Cu, it has 5 F at 1.95 to 2.29 Å. At a charge of −1, it has 1 Al at 2.32 Å and 6 F at 2.51 to 2.79 Å, and one F atom has moved 0.9 Å away from it.", "Formation energy, not settled: 2.00 eV with the Fermi level in mid-gap (−5.72 eV at the valence-band top and 3.26 eV at the conduction-band bottom), under the conditions of growth that favour the defect most, with a chemical potential, counted from the element at 0 K, of 0.00 eV for Cu, in equilibrium with elemental Cu. Where the energy is below zero, the defect would form until it had moved the Fermi level.", "At a charge of +2 the defect can capture an electron from the conduction-band bottom, which frees 7.32 eV. Its luminescence isn't settled, since its levels aren't, so these numbers are only for information. The atoms then rearrange, by 38.4 amu^½ Å in mass-weighted distance, and give 2.08 eV to phonons, so the emission peaks at 5.24 eV. Of that relaxation, 0.56 eV is the correction for the cell's size, mostly for the ions' polarisation beyond it. The motion and its forces are only those within the cell. An atom moves by 1.5 Å or more, so that distance is too long if a like site lies nearer. By the forces that set off that motion, the phonons' mean energy is 58 meV, and so the Huang–Rhys factor is 36. That makes the band 0.82 eV wide at half its height in the cold, and 0.91 eV at 300 K. The two states' parabolas cross 3.3 eV up, which is the classical barrier to capture without light. Any error in HSE06's gap passes into these energies.", "At a charge of +3 and +2 at least one starting structure didn't settle, or rearranged the whole cell, and is left out. Where Cu has a partly filled d or f shell, its levels are less sure, since r²SCAN misplaces such a shell.", "The remaining notes are on the crystal's structure and ground state.", "The crystal lies 23 meV per atom above another structure of this formula, a measured one (COD 1000467) in space group R-3c."]}, "run_times": {"this_property": ["Our DFT code, r²SCAN single point (64 atoms, 16 k-points): 34 s on 4 vCPUs (AMD EPYC).", "Our DFT code, HSE06 single point (64 atoms, 8 k-points): 1.8 min on 32 vCPUs (AMD EPYC).", "Our DFT code, r²SCAN single point with band energies (64 atoms, 36 k-points, bands at 4 k-points): 17 s on 16 vCPUs (AMD EPYC).", "Our DFT code, r²SCAN DFPT Γ-point phonons, permittivity and Born charges with their ground state (64 atoms, 16 k-points, further k-points of its own for the field's response): 3.8 min on 16 vCPUs (AMD EPYC).", "pydefect, finite-size charge corrections, 17 runs: 2 to 5 s each on 4 vCPUs (AMD EPYC), summing to 44 s.", "Its runs, timed or not, include those on the perfect crystal, and any on an element, but not those behind its hull of competing phases."]}}